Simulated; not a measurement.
{"formula": "La6Al2SiS14", "space_group": "P3", "property": "Seebeck coefficient against doping and temperature", "of": {"carriers": "holes"}, "method": {"name": "Boltzmann equation at a constant relaxation time, on r²SCAN's bands with spin–orbit coupling", "program": "The DFT code and BoltzTraP2 26.3.1", "known_error": "In our only tests with gaps over 1 eV in r²SCAN, on three oxides and TiCoSb, whose gaps reach 2.2 eV, it fell short of all 14 measured coefficients, typically by a third. Our checks add no k-points between the lines that a note describes, so a value can occasionally be off by several times what they show, above all where many bands cross near an edge, as in a supercell."}, "notes": ["Each mass is that of one parabolic band with as many holes and the same conductivity or Seebeck coefficient.", "The values without an axis are for grains of all orientations side by side.", "While one sign of carrier conducts, the coefficient depends on how the relaxation time changes with energy, and not on its length. The second set of values has scattering in proportion to the density of states, which in doped crystals missed measurements by more, nearly always falling short, and sometimes had the wrong sign.", "The highest power factor is sought among the dopings of 10¹⁷ to 10²¹ per cm³ that give the coefficient the carriers' own sign, and leave the Fermi level within 0.5 eV of the gap.", "Doping only moves the Fermi level in the static crystal's bands, which is crude at 10²¹ per cm³. Phonon drag and polarons are left out, and whether the crystal can be so doped or so heated isn't calculated.", "The remaining notes are on the crystal's structure and ground state.", "The gap in r²SCAN is typically 20 to 30% too narrow, by our tests."], "structure": {"cell": {"a": 10.287, "c": 5.895}, "sites": [["La", "3d", 0.1009, 0.2999, 0], ["La", "3d", 0.46, 0.4311, 0.5121], ["Al", "1a", 0, 0, 0.5855], ["Al", "1b", "1/3", "2/3", 0.7407], ["Si", "1c", "2/3", "1/3", 0.0915], ["S", "1a", 0, 0, 0.2122], ["S", "1c", "2/3", "1/3", 0.7348], ["S", "3d", 0.1032, 0.5817, 0.9683], ["S", "3d", 0.1818, 0.4349, 0.5103], ["S", "3d", 0.2312, 0.1468, 0.73], ["S", "3d", 0.4487, 0.1903, 0.2288]], "relaxed_in": "r²SCAN", "starting_structure": "a guess, made by putting other elements into another crystal's structure, and relaxing or resizing it with learned potentials"}, "values": {"net_doping_per_cm3": [1e+18, 1e+19, 1e+20, 1e+21], "seebeck_coefficient_microvolt_per_K": {"300 K": [505, 311, 144, 39], "600 K": [620, 423, 235, 86], "900 K": [687, 489, 295, 125]}, "seebeck_coefficient_with_scattering_by_density_of_states_microvolt_per_K": {"300 K": [434, 239, 71, 0], "600 K": [537, 340, 152, 14], "900 K": [604, 406, 212, 46]}, "seebeck_coefficient_by_axis_microvolt_per_K": {"a": {"300 K": [513, 318, 149, 54], "600 K": [630, 433, 244, 106], "900 K": [702, 504, 310, 143]}, "c": {"300 K": [502, 308, 141, 33], "600 K": [616, 419, 231, 77], "900 K": [680, 482, 288, 116]}}, "conductivity_over_relaxation_time_1e18_per_ohm_m_s": {"300 K": [0.029, 0.29, 2.4, 13], "600 K": [0.019, 0.19, 1.8, 11], "900 K": [0.014, 0.13, 1.3, 9.2]}, "conductivity_over_relaxation_time_by_axis_1e18_per_ohm_m_s": {"a": {"300 K": [0.012, 0.12, 1.0, 5.7], "600 K": [0.0085, 0.084, 0.78, 5.3], "900 K": [0.0062, 0.062, 0.6, 4.6]}, "c": {"300 K": [0.064, 0.62, 5.2, 28], "600 K": [0.041, 0.41, 3.8, 23], "900 K": [0.028, 0.28, 2.7, 18]}}, "fermi_level_below_the_valence_band_top_eV": {"300 K": [-0.09, -0.03, 0.05, 0.2], "600 K": [-0.25, -0.13, 0.0, 0.17], "900 K": [-0.44, -0.26, -0.08, 0.14]}, "conductivity_mass_in_electron_masses": {"300 K": [0.96, 0.98, 1.2, 2.2], "600 K": [1.5, 1.5, 1.6, 2.5], "900 K": [2.1, 2.1, 2.2, 3.1]}, "seebeck_mass_in_electron_masses": {"300 K": [1.1, 1.1, 1.2, 1.3], "600 K": [1.3, 1.3, 1.4, 1.5], "900 K": [1.5, 1.5, 1.5, 1.6]}, "highest_power_factor_over_relaxation_time_1e10_W_per_m_K2_s": {"300 K": 5.0, "600 K": 11, "900 K": 16}, "doping_at_that_power_factor_per_cm3": {"300 K": 1e+20, "600 K": 3e+20, "900 K": 5e+20}, "seebeck_coefficient_at_that_power_factor_microvolt_per_K": {"300 K": 125, "600 K": 161, "900 K": 174}, "gap_of_these_bands_eV": 2.38}, "ground_state": {"method": "r²SCAN", "program": "dft", "energy_above_hull_meV_per_atom": 0, "magnetic_order": "none"}, "notes_on_the_results": {"notes": ["The bands have a gap of 2.38 eV, against a gap of 2.40 eV without spin–orbit coupling. r²SCAN puts empty f bands too low and filled ones too high, so these results would be unreliable if the narrow f bands of La lay near a band edge, which this calculation doesn't tell.", "Within 0.3 eV of their top, the valence bands have maxima at Γ (one valley), at Γ (one valley, 0.10 eV lower) and at Γ (one valley, 0.22 eV lower).", "The sums count the calculated bands' states within 1.2 eV of the band edges, with BoltzTraP2's limit on the Fermi function's argument (fd._FD_XMAX) set to 60. For the second set, our script finds the mean squared velocity at each energy in bins of 0.005 meV, on up to eight randomly shifted k-meshes.", "BoltzTraP2 interpolated the bands from 372 k-points that symmetry leaves distinct, and misses further points near the edges by about 1 meV. The crystal's lattice planes lie up to 8.9 Å apart, so each k-point near a band edge was put on a line of 16 across the zone, at right angles to those planes. As a check, the sums were repeated with lines of half as many, with other random shifts. That changes the given tables of Seebeck coefficients and conductivities by 1% or less, with a coefficient's size taken as at least 86 μV/K and at most 500."]}, "run_times": {"this_property": ["r²SCAN+SOC single point with band energies, 3 runs (23 atoms, 24 k-points): from 71 s (bands at 22 k-points) to 2.5 min (bands at 82 k-points) on 16 vCPUs (Intel Xeon), summing to 5.8 min.", "r²SCAN+SOC single point with band energies, 2 runs (23 atoms, 24 k-points, bands at 144 k-points): 4.1 to 7.5 min each on 16 vCPUs (Intel Xeon).", "BoltzTraP2, band interpolation and Boltzmann transport, 2 runs (23 atoms, 66 bands): 26 s (174 irreducible k-points) and 32 s (372 irreducible k-points) on 4 vCPUs (AMD EPYC).", "BoltzTraP2, band interpolation and search for valleys (23 atoms, 66 bands, 90 irreducible k-points): 2 s on 4 vCPUs (Intel Xeon).", "Together these used 4.7 vCPU-hours."]}}